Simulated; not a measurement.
{"formula": "Ca3Pd4Sn2P2", "space_group": "P-3m1", "property": "Mössbauer parameters", "of": {"nucleus": "119Sn"}, "method": {"name": "r²SCAN", "program": "dft", "known_error": "In our tests its isomer shifts missed 27 measured ones by 0.12 mm/s on average, and its splittings were typically a quarter off, and too large for tin(II)."}, "notes": ["The parameters are for atoms at rest. Velocities are for the γ ray of 23.87 keV. The splitting has the sign of eQVzz, for the excited level's tabulated quadrupole moment Q of −132 mb (Stone, IAEA, INDC(NDS)-0833, 2021).", "The isomer shift is against CaSnO₃ or SnO₂, from the density at the nucleus by a straight line that is fitted to the measured shifts of 27 sites. How well it ranks similar crystals hasn't been tested.", "Spin–orbit coupling is left out, which can move the gradients at and beside Sn. In our tests it moved some heavy elements' by next to nothing, and Bi's in Bi₂Se₃ by over half."], "structure": {"cell": {"a": 4.379, "c": 13.484}, "sites": [["Ca", "1a", 0, 0, 0], ["Ca", "2c", 0, 0, 0.2603], ["Pd", "2d", "1/3", "2/3", 0.1363], ["Pd", "2d", "1/3", "2/3", 0.6376], ["Sn", "2d", "1/3", "2/3", 0.4361], ["P", "2d", "1/3", "2/3", 0.8459]], "relaxed_in": "r²SCAN", "starting_structure": "a calculated one from the Alexandria database"}, "values": {"sites": {"Sn": {"isomer_shift_mm_per_s": 1.96, "quadrupole_splitting_mm_per_s": 0.33, "Vzz_1e21_V_per_m2": -4.03, "asymmetry": 0, "Vzz_axis": "along c (towards a neighbouring Pd)"}}}, "ground_state": {"method": "r²SCAN", "program": "dft", "energy_above_hull_meV_per_atom": 88, "magnetic_order": "none"}, "notes_on_the_results": {"notes": ["At Sn, a coarser mesh of k-points changes the quadrupole splitting by 0.03 mm/s.", "By Löwdin's projections, Sn's valence shell holds 1.43 s and 2.64 p electrons, of which the p orbital along the axis of Vzz holds 0.92 electrons, and the two across it 0.86 each on average. These counts move charge from anions to cations, so they compare only between sites with like neighbours, and to about 0.03 electron. In our tests an imbalance of under 0.2 electron followed the gradient poorly. In a few test crystals an s electron was worth about +3.6 mm/s of shift, and a p electron −0.4."]}, "run_times": {"this_property": ["r²SCAN single point with electric field gradients (11 atoms, 900 k-points): 8 s on 16 vCPUs (AMD EPYC).", "r²SCAN single point with electric field gradients (11 atoms, 484 k-points): 31 s on 4 vCPUs (Intel Xeon).", "r²SCAN single point (11 atoms, 484 k-points): 37 s on 4 vCPUs (Intel Xeon).", "Together these used 6.7 vCPU-minutes."]}}